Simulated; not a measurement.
{"property": "XPS core-level shifts at a defect", "host": "monoclinic HfO₂", "formula": "HfO2", "space_group": "P2_1/c", "defect": "an interstitial Li", "symbol": "Li_i(+1)", "charge": 1, "series": ["Core-level shifts of Li in monoclinic HfO₂", "Core-level shifts of the host's atoms around an interstitial guest in monoclinic HfO₂"], "method": "Every value is calculated by DFT, and not measured, in the plane-wave PAW program VASP 6.6.1. The cell has 144 sites, on a lattice from r²SCAN in our DFT code, with one mean-value k-point, a cutoff of 410 eV and the PAW files Hf_sv_GW, Li_GW and O. The start is the lowest state of this charge in an earlier search of many sites, shapes and spins, in r²SCAN and HSE06. Its relaxation is in the meta-GGA r²SCAN, as a closed shell. That state's bonds, charges and core levels are used to choose at most three atoms, within 5.5 Å of the defect. On that structure, r²SCAN, the screened hybrid HSE06 and the GGA PBEsol give each one's binding energy as the difference of two total energies (ΔSCF), without and with a whole core hole. Its electron leaves the cell, the valence electrons relax, and the atoms and the other core electrons are held. The hole has no spin, and there is no spin–orbit coupling. Such an energy holds a constant of the PAW file, so only its shift is given, from a reference in the same supercell. Our own code aligns each cell with the perfect one by its far atoms' core levels, and takes out the potential of a charged defect's images, as Kumagai and Oba's point charges (Phys. Rev. B 89, 195205) in the crystal's calculated static permittivity. Bader charges are from critic2, with the smooth valence density summed in the whole density's basins, so they can differ from all-electron ones. The warm-ups start from neutral atoms' density, which in a charged cell draws a harmless warning from VASP's mixer (BRMIX).", "definitions": "A positive shift is to a higher binding energy. It's that between two peaks of one sample, with one Fermi level, in the limit of few defects. A defect that moves the Fermi level also moves all the peaks together, which isn't counted. A charged defect's own potential is counted, with no screening by free carriers or by a nearby defect of the other sign. The initial-state part is from the Kohn–Sham core level in the ground state, and the screening part is the rest, which is negative where the electrons screen the hole better than at the reference. The final state is the one that an SCF with a closed shell reached, and there are no satellites, widths or intensities. Few atoms lie beside a dilute defect, so a shift doesn't show that its peak could be seen. A small v is a vacancy.", "lab_check": "This method missed its lab check, whose mark was a mean miss of 25%. On 36 shifts of a host's atom with one or two known bonds changed, r²SCAN's mean miss was 0.63 eV, or 56% of the measured shifts' mean size (59% in HSE06 and 52% in PBEsol). Of the 34 that were measured at 0.3 eV or more, it gave 33 the right sign and 1 almost no shift, but it gave the smaller shift of Si–H in silicon the wrong sign. All are lines of O, C, Si, Ge or As, so no metal's line was checked, and none was measured at a lone defect in a bulk crystal. They are of the same bond at a surface, at an interface or in a film, where its strain, screening and charge differ. Our shift was too large in 13 of the 14 where our defect was charged (mostly O–H), and too small in 15 of the 22 where it was neutral. On 6 shifts between two forms of a guest, mostly in heavily doped or implanted samples, r²SCAN's mean miss was 2.55 eV (89%), with every sign right. Most of that miss is from two shifts in SiO₂ between forms of opposite charge, which it made about 2.5 times too large.", "known_error": "In our tests in r²SCAN, a cell about twice as large moved 35 shifts at 16 charged defects by a mean 0.02 eV (1.5% of their mean size) and at most 0.08, and 12 shifts at 6 neutral ones by a mean 0.04 eV (6%) and at most 0.15, at a deep defect in silicon. A cutoff of 600 eV with harder PAW files for the light elements moved 20 shifts by a mean 0.01 eV (0.7%). Like atoms' core levels in the perfect cells differ by up to 0.04 eV, and mostly by under 0.01, so a shift of under 0.1 eV means little. Searching 61 defects again, with three times the random moves, found a lower state at 7 of their 183 stable charges (4%).", "notes": ["In our tests on a few gas molecules, this PAW file for Hf, with its frozen core, made Hf 4f shifts from the HfO₂ molecule's line about 0.3 eV (19%) larger than all-electron ΔSCF's in PySCF."], "lines": [{"line": "Li 1s", "atom": "Li1", "which": "the defect's own Li", "neighbours_in_r²SCAN": "5 O at 1.81 to 2.17 Å and 3 Hf at 2.42 to 2.83 Å", "Bader_charge_in_r²SCAN_e": 0.83, "against": "the line of Li_Hf(-3) in the same crystal", "shift_eV": {"r²SCAN": 1.23, "HSE06": 1.19, "PBEsol": 1.07}, "agreement_between_methods": "The three methods agree on the sign. They span 0.16 eV, or 14% of their mean size.", "parts_in_r²SCAN_eV": {"initial_state": 1.95, "screening": -0.72}, "alignment_and_images_included_in_r²SCAN_eV": 0.91, "reference_sites_in_r²SCAN": [{"neighbours": "6 O at 1.94 to 2.52 Å", "Bader_charge_e": 0.89}]}, {"line": "O 1s", "atom": "O2", "which": "the O whose bonds the defect changes most, or one of several such, which is on or near a site of its own, 1.8 Å from the nearest part of the defect", "neighbours_in_r²SCAN": "1 Li at 1.81 Å and 3 Hf at 2.11 to 2.16 Å", "Bader_charge_in_r²SCAN_e": -1.34, "against": "the line of O on the same kind of site in the perfect crystal", "shift_eV": {"r²SCAN": 0.45, "HSE06": 0.47, "PBEsol": 0.44}, "shift_from_the_mean_line_of_all_its_sites_eV": {"r²SCAN": 0.21, "HSE06": 0.21, "PBEsol": 0.2}, "agreement_between_methods": "The three methods agree on the sign. They span 0.03 eV, or 7% of their mean size.", "parts_in_r²SCAN_eV": {"initial_state": 0.36, "screening": 0.09}, "alignment_and_images_included_in_r²SCAN_eV": 0.19, "reference_sites_in_r²SCAN": [{"share": 0.5, "neighbours": "4 Hf at 2.14 to 2.25 Å", "Bader_charge_e": -1.35, "shift_from_the_mean_eV": 0.24}, {"is_this_atom's": true, "share": 0.5, "neighbours": "3 Hf at 2.04 to 2.14 Å", "Bader_charge_e": -1.29, "shift_from_the_mean_eV": -0.24}]}, {"line": "Hf 4f", "atom": "Hf8", "which": "the Hf whose bonds the defect changes most, or one of several such, which is on or near a site of its own, 2.6 Å from the nearest part of the defect", "neighbours_in_r²SCAN": "7 O at 2.10 to 2.22 Å and 1 Li at 2.60 Å", "Bader_charge_in_r²SCAN_e": 2.63, "against": "the line of Hf in the perfect crystal", "shift_eV": {"r²SCAN": 0.26, "HSE06": 0.26, "PBEsol": 0.24}, "agreement_between_methods": "The three methods agree on the sign. They span 0.02 eV, or 8% of their mean size.", "parts_in_r²SCAN_eV": {"initial_state": 0.27, "screening": -0.01}, "alignment_and_images_included_in_r²SCAN_eV": 0.19, "reference_sites_in_r²SCAN": [{"neighbours": "7 O at 2.04 to 2.25 Å", "Bader_charge_e": 2.65}]}], "structure_in_r²SCAN": {"shape": "One Li lies between the sites, with 5 O at 1.81 to 2.17 Å and 3 Hf at 2.42 to 2.83 Å.", "largest_force_eV_per_Å": 0.03, "triplet_above_the_closed_shell_at_this_structure_and_k_point_eV": 4.7, "nearest_and_most_shifted_atoms": {"columns": "atom, x, y and z (Å from the defect's middle), Bader charge (e), and initial-state shift (eV; Hf 4f, Li 1s and O 1s) from its own site in the perfect crystal, or for one of the defect's own atoms from its reference", "rows": ["Li1 0.000 0.000 0.000 +0.83 +1.95", "O2 -0.949 1.437 0.563 -1.34 +0.36", "O3 -0.385 -1.079 1.479 -1.35 +0.32", "O4 1.789 0.925 -0.385 -1.39 +0.32", "O5 -0.465 0.559 -2.016 -1.33 +0.25", "O6 0.051 -1.903 -1.045 -1.33 +0.29", "Hf7 1.345 -0.538 -1.943 +2.60 +0.20", "Hf8 -2.232 -0.055 1.323 +2.63 +0.27", "Hf9 0.795 2.587 0.838 +2.63 +0.20", "O10 1.427 1.071 2.214 -1.36 +0.20", "O11 2.391 -1.544 -0.201 -1.36 +0.21", "Hf12 0.816 -2.671 0.813 +2.65 +0.28", "Hf13 -1.681 2.106 -1.357 +2.65 +0.26", "O14 -2.759 -1.517 -0.141 -1.35 +0.20", "Hf15 3.014 -0.070 1.249 +2.65 +0.19", "O16 0.039 3.186 -1.064 -1.29 +0.19", "O17 0.494 -1.170 -3.725 -1.29 +0.33", "O18 2.317 1.042 -3.020 -1.35 +0.34", "O19 -3.197 -1.601 2.468 -1.35 +0.30", "O20 2.852 -1.655 -2.841 -1.34 +0.34"]}, "references": {"Li_Hf(-3)": "One Li lies on a 7-fold site of Hf, with 6 O at 1.94 to 2.52 Å."}, "primitive_cell_Å": ["5.1136 0.0000 -0.0068", "0.0000 5.1816 0.0000", "-0.8647 0.0000 5.2237"], "supercell_matrix": [[-1, 2, -1], [1, 2, 1], [2, -1, -1]], "nearest_image_Å": 12.4}, "run_times": ["r²SCAN relaxation in VASP, with core levels and a triplet's single point, 2 runs (144 to 145 atoms): 683 to 1,112 s each on 16 vCPUs (AMD EPYC).", "r²SCAN relaxation of the perfect cell in VASP, with core levels and Bader charges (144 atoms): 341 s on 16 vCPUs (AMD EPYC).", "r²SCAN single point in VASP, and its Bader charges in critic2, 3 runs (144 to 145 atoms): 203 to 274 s each on 16 vCPUs (AMD EPYC, Intel Xeon).", "r²SCAN single points without a core hole and with each, in VASP, from a semilocal warm-up, 4 runs (144 to 145 atoms): 580 to 2,109 s each on 16 vCPUs (AMD EPYC).", "HSE06 single point without a core hole, in VASP, from a semilocal warm-up, 3 runs (144 to 145 atoms): 1,096 to 1,478 s each on 16 vCPUs (AMD EPYC, Intel Xeon).", "HSE06 single point with a core hole, in VASP, from a semilocal warm-up, 7 runs (144 to 145 atoms): 1,099 to 2,201 s each on 16 vCPUs (AMD EPYC, Intel Xeon).", "PBEsol single points without a core hole and with each, in VASP, from a semilocal warm-up, 4 runs (144 to 145 atoms): 310 to 549 s each on 16 vCPUs (AMD EPYC).", "PBEsol single point without a core hole, in VASP, from a semilocal warm-up (144 atoms): 222 s on 16 vCPUs (AMD EPYC)."]}